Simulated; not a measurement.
{"formula": "PtS2", "space_group": "R-3m", "property": "self-trapping of a carrier as a small polaron", "of": {"carrier": "hole"}, "method": {"name": "r²SCAN+rVV10 supercell at one k-point, searched from several distortions in PBEsol, with the carrier's self-interaction avoided by taking its energy from an orbital of the distorted, neutral cell and its forces from a run with a twentieth of it", "program": "VASP 6.6.1, with our DFT code for the permittivities", "known_error": "In 34 cases in oxides and halides, of which only three were free holes, it agreed with measurement on whether a carrier traps itself."}, "notes": ["The values leave out spin–orbit coupling.", "The remaining notes are on the crystal's structure and ground state.", "The gap in r²SCAN+rVV10 is typically 20 to 30% too narrow, by our tests."], "caution": "Some of these results are doubtful; see the notes after them.", "values": {"trapping_energy_eV": 0.0}, "structure": {"cell": {"a": 3.523, "c": 18.561}, "sites": [["Pt", "3a", 0, 0, 0], ["S", "6c", 0, 0, 0.4005]], "relaxed_in": "r²SCAN+rVV10", "starting_structure": "a calculated one from the Alexandria database"}, "ground_state": {"method": "r²SCAN+rVV10", "program": "our DFT code", "energy_above_hull_meV_per_atom": 38, "magnetic_order": "none"}, "notes_on_the_results": {"notes": ["The supercell has 48 atoms, and its images lie 10.2 Å apart. In that cell, at one mean-value k-point, away from Γ, VASP relaxed four starting distortions with PBEsol, in which none bound the hole, and then the likeliest of them with r²SCAN+rVV10. In r²SCAN+rVV10, at that k-point, the undistorted cell's highest filled orbital is 54% on S and 46% on Pt, counting only what lies within spheres about the atoms.", "No self-trapped hole was found. From the likeliest starting structure it spread too far to count as localised in both functionals, even when the forces that it exerts on the atoms were artificially increased. So the trapping energy is given as 0. A large polaron, wider than the cell, isn't ruled out.", "A starting distortion around a single atom was calculated for S and Pt. Much of the valence-band top lies on Pt.", "The remaining notes are on the crystal's structure and ground state.", "The crystal lies 38 meV per atom above another structure of this formula, a measured one (COD 1541044) in space group P-3m1."]}, "run_times": {"this_property": ["Our DFT code, r²SCAN single point, 2 runs (3 atoms): 3 s (196 k-points) and 5 s (578 k-points) on 4 vCPUs (AMD EPYC).", "Our DFT code, r²SCAN single point with band energies, 3 runs (3 atoms, 196 k-points): from 3 s (bands at 100 k-points) to 5 s (bands at 70 k-points) on 4 vCPUs (AMD EPYC), summing to 11 s.", "Our DFT code, r²SCAN DFPT Γ-point phonons, permittivity and Born charges with their ground state (3 atoms, 256 k-points, further k-points of its own for the field's response): 29 s on 4 vCPUs (AMD EPYC).", "pydefect, finite-size charge corrections: 4 s on 4 vCPUs (AMD EPYC)."]}}